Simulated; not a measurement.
{"formula": "RbMgMnCl6", "space_group": "C2", "property": "magnetic ordering temperature, exchange couplings and magnons", "method": {"name": "r²SCAN+U+rVV10 (U = 1.7 eV on Mn) fit to collinear orders' energies, with a classical Monte Carlo", "program": "The DFT code and UppASD 6.0.2", "known_error": "On oxides and fluorides with a U it was mostly too low, and came within a quarter of the measured ordering temperature for 7 of 9 in our first test but only 1 of 11 in a second, where it gave 0.1 to 2 times the measured one, and it was far too high for a ferromagnetic iodide."}, "notes": ["These values belong to the calculated collinear order, which may well not be the real one, and another order would have others.", "The couplings are from the energies of collinear orders, with the relaxed crystal held. 12 runs were made, in cells of up to 36 atoms. The k-meshes have 18 to 45 points.", "The Curie–Weiss temperature is much rougher than an ordering temperature, and can have the wrong sign where couplings compete.", "A coupling's neighbours are the number of such pairs that an atom of its first site has, on average.", "With the same couplings, quantum spins S would have mean-field and Curie–Weiss temperatures (S + 1)/S times as large as these classical ones.", "With a U the couplings and magnons may still be too strong. Classical spins order too low, which can hide that in the temperature.", "The remaining notes are on the crystal's structure and ground state.", "In our tests on five chlorides and bromides, the gap in r²SCAN with a U was up to 1.5 eV too narrow.", "r²SCAN+U+rVV10 can choose the wrong magnetic order, or give one to a crystal that really has none."], "caution": "Some of these results are doubtful; see the notes after them.", "structure": {"cell": {"a": 6.524, "b": 10.646, "c": 7.269, "beta": 92.59}, "sites": [["Rb", "2a", 0, 0, 0], ["Mg", "2b", 0, 0.6712, 0.5], ["Mn", "2b", 0, 0.3265, 0.5], ["Cl", "4c", 0.131, 0.4854, 0.6881], ["Cl", "4c", 0.1767, 0.1776, 0.6801], ["Cl", "4c", 0.1896, 0.8093, 0.7087]], "relaxed_in": "r²SCAN+U+rVV10 (U = 1.7 eV on Mn)", "starting_structure": "a calculated one from the Alexandria database"}, "values": {"curie_temperature_K": 3.2, "mean_field_temperature_K": 7.7, "curie_weiss_temperature_K": 7.7, "model_keeps_the_order": true, "magnon_bandwidth_meV": 2.0, "mean_spins_with_what_they_induce_μB": {"Mn": 4.0}, "chief_couplings": [{"pair": "Mn–Mn", "distance_Å": 6.24, "neighbours": 4, "J_meV": 0.5}]}, "ground_state": {"method": "r²SCAN+U+rVV10", "program": "dft", "energy_above_hull_meV_per_atom": 48, "magnetic_order": "ferromagnetic", "kind_of_order_is_decided_in_this_method": false}, "notes_on_the_results": {"notes": ["They are fitted to E = −Σ J e·e over pairs of unit vectors, so a positive J favours parallel spins. There are 3 couplings, out to 7.3 Å, which take in those of longer bonds. Of the couplings, 2 are too small to tell from none, and taken as none. The fit misses the energies by 0.04 meV per spin, where those energies span 2.1 meV per spin. So large a misfit could hide weak couplings that matter, so the results are rough.", "All of one atom's couplings add up to: Mn +2.00 meV.", "In the model this order is stable against every small turn, so no spiral, canting or other order lies lower.", "In one direction its order has next to no stiffness, since its layers or chains are hardly coupled or since couplings cancel, and a lone layer or chain of such spins never quite orders. So the Monte Carlo's figure is only an estimate: the temperature at which the order spreads across the finite sample that was simulated, or across one of its layers. Whether and where the real crystal orders would depend on its anisotropy and on quantum fluctuations, which are left out.", "The magnons are from linear spin-wave theory without anisotropy, and some spins twist almost freely, at least in one direction, so no stiffness is given for the long waves.", "The remaining notes are on the crystal's structure and ground state.", "The magnetic order is undecided, since the lowest states are too close to rank with confidence."]}, "run_times": {"this_property": ["r²SCAN+U+rVV10 single point, 12 runs (spin-polarised): from 9 s (18 atoms, 45 k-points) to 50 s (36 atoms, 18 k-points) on 16 vCPUs, summing to 5.3 min.", "UppASD, classical Heisenberg Monte Carlo temperature scan with the model's ground state and spin waves (1 spin and 2 couplings per cell, supercells of some thousands of spins): 21 s on 16 vCPUs (AMD EPYC).", "Together these used 90 vCPU-minutes."]}}